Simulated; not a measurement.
{"formula": "MgZn2TeO6", "space_group": "C2/c", "property": "Bader charges", "method": {"name": "r²SCAN, with Bader's analysis of the density", "program": "our DFT code", "known_error": "In our tests on over 100 crystals, our DFT code's and VASP's mean charges of an element differed by 0.01 e in the median, and by about 0.3 e at most, in perchlorates, where our DFT code's match a calculation with all the electrons."}, "notes": ["Sites are numbered by element in the order of the structure's list, and are given only where an element's atoms differ by 0.05 e or more.", "A Bader charge is not an oxidation state: in a salt it's usually smaller, and in an alloy it also counts how the atoms share the space.", "Our own script averages the atoms' charges, and gives any maximum of the density on a bond between two like atoms of a non-metal or metalloid to those atoms.", "The values leave out spin–orbit coupling.", "The remaining notes are on the crystal's structure and ground state.", "The gap of an oxide of Zn, Cd, In or tetravalent Sn in r²SCAN is often half the real one."], "caution": "The crystal's structure or ground state is in some doubt; see the notes after the results.", "values": {"mean_charges_e": {"Mg": 1.77, "Zn": 1.35, "Te": 3.4, "O": -1.31}, "charges_of_unlike_sites_e": {"O1": -1.3, "O2": -1.37, "O3": -1.27}, "mean_basin_volumes_Å3": {"Mg": 4.9, "Zn": 11.3, "Te": 8.7, "O": 14.8}}, "structure": {"cell": {"a": 10.676, "b": 8.865, "c": 5.637, "beta": 110.11}, "sites": [["Mg", "4e", 0, 0.0944, 0.25], ["Zn", "8f", 0.2052, 0.4227, 0.1463], ["Te", "4e", 0, 0.7435, 0.25], ["O", "8f", 0.0877, 0.2493, 0.1061], ["O", "8f", 0.1054, 0.089, 0.6781], ["O", "8f", 0.1362, 0.4029, 0.7661]], "relaxed_in": "r²SCAN", "starting_structure": "a calculated one from the Alexandria database"}, "ground_state": {"method": "r²SCAN", "program": "our DFT code", "energy_above_hull_meV_per_atom": 89, "magnetic_order": "none"}, "notes_on_the_results": {"notes": ["The remaining notes are on the crystal's structure and ground state.", "The crystal lies 89 meV per atom above another structure of this formula, one built by analogy with a form of Zn₂CoTeO₆, in space group C2/c too but with its atoms arranged differently."]}, "run_times": {"this_property": ["Our DFT code, r²SCAN single point with Bader charges (20 atoms, 168 k-points): 18 s on 16 vCPUs (AMD EPYC)."]}}